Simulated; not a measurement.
{"formula": "MgGa2S4", "space_group": "R-3m", "property": "Bader charges", "method": {"name": "r²SCAN+rVV10, with Bader's analysis of the density", "program": "our DFT code", "known_error": "In our tests on over 100 crystals, our DFT code's and VASP's mean charges of an element differed by 0.01 e in the median, and by about 0.3 e at most, in perchlorates, where our DFT code's match a calculation with all the electrons."}, "notes": ["Sites are numbered by element in the order of the structure's list, and are given only where an element's atoms differ by 0.05 e or more.", "A Bader charge is not an oxidation state: in a salt it's usually smaller, and in an alloy it also counts how the atoms share the space.", "Our own script averages the atoms' charges, and gives any maximum of the density on a bond between two like atoms of a non-metal or metalloid to those atoms.", "The remaining notes are on the crystal's structure and ground state.", "The gap in r²SCAN+rVV10 is typically 20 to 30% too narrow, by our tests."], "structure": {"cell": {"a": 3.695, "c": 36.666}, "sites": [["Mg", "3a", 0, 0, 0], ["Ga", "6c", 0, 0, 0.2369], ["S", "6c", 0, 0, 0.1234], ["S", "6c", 0, 0, 0.2963]], "relaxed_in": "r²SCAN+rVV10", "starting_structure": "a calculated one from the Alexandria database"}, "values": {"mean_charges_e": {"Mg": 1.7, "Ga": 1.31, "S": -1.08}, "charges_of_unlike_sites_e": {"S1": -0.89, "S2": -1.28}, "mean_basin_volumes_Å3": {"Mg": 5.4, "Ga": 12.7, "S": 28.4}}, "ground_state": {"method": "r²SCAN+rVV10", "program": "our DFT code", "energy_above_hull_meV_per_atom": 10, "magnetic_order": "none"}, "notes_on_the_results": {"notes": ["The remaining notes are on the crystal's structure and ground state.", "The crystal lies 10 meV per atom above another structure of this formula, one from the Materials Project in space group C2/c."]}, "run_times": {"this_property": ["Our DFT code, r²SCAN+rVV10 single point with Bader charges (7 atoms, 256 k-points): 14 s on 4 vCPUs (AMD EPYC)."]}}